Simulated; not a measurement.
{"material": "amorphous Ni₇₈Hf₂₂", "nominal_atomic_percent": {"Hf": 22.0, "Ni": 78.0}, "how_its_cells_were_made": "The learned potential PET-MAD-S 1.6 cooled 6 melts of about 100 atoms (starting temperature 1800 to 2000 K) at 15 to 44 K/ps, with its pressure corrected to DFT's, to 45% of their starting temperature, and then to 300 K in a few ps. VASP, in r²SCAN at one k-point, with collinear spin from a ferromagnetic start, then relaxed each glass's atoms and volume at 0 K. So fast a quench leaves more disorder than a real glass has, and the composition may really crystallise or unmix.", "cell": "Number 2 of 5. One cell's values scatter about the glass's.", "atoms_in_the_cell": {"Hf": 22, "Ni": 78}, "structure": {"method": "A learned potential's quench, relaxed in r²SCAN by VASP.", "cubic_cell_side_angstrom": 10.817, "positions_angstrom": {"Hf": [[4.38, 7.27, 8.73], [9.47, 6.61, 2.88], [1.68, 4.72, 0.8], [10.01, 6.84, 9.97], [4.94, 5.3, 4.02], [1.14, 9.3, 0.07], [6.88, 4.39, 1.05], [8.89, 2.11, 0.75], [5.84, 0.89, 4.65], [9.71, 3.45, 5.2], [2.02, 5.23, 5.25], [9.36, 10.35, 7.2], [8.59, 10.17, 3.65], [5.55, 1.03, 0.64], [6.62, 8.78, 10.66], [4.76, 7.83, 2.19], [2.27, 2.73, 9.1], [6.87, 3.53, 6.81], [4.19, 9.45, 6.33], [9.78, 2.67, 8.39], [6.76, 6.73, 6.65], [1.5, 0.51, 3.02]], "Ni": [[7.48, 6.84, 9.15], [2.29, 8.57, 2.4], [7.15, 9.57, 5.67], [2.91, 0.83, 5.31], [4.9, 3.37, 10.64], [4.74, 1.99, 6.65], [3.34, 10.53, 1.48], [4.4, 3.62, 8.37], [9.91, 4.79, 0.88], [1.81, 9.37, 4.69], [3.09, 2.32, 0.99], [7.95, 10.52, 1.09], [5.52, 6.46, 0.06], [6.82, 3.42, 4.17], [7.31, 0.21, 9.59], [0.49, 4.8, 9.26], [6.99, 6.05, 3.0], [7.78, 1.5, 7.78], [2.67, 3.04, 6.54], [10.73, 0.16, 5.03], [0.18, 2.82, 10.53], [3.01, 6.95, 0.57], [10.27, 0.03, 1.57], [7.1, 2.71, 9.76], [4.26, 5.06, 1.5], [9.47, 8.63, 1.1], [8.99, 5.15, 7.38], [8.57, 4.61, 9.73], [8.75, 3.94, 2.82], [2.15, 7.8, 6.78], [4.0, 8.96, 10.76], [8.28, 1.3, 5.45], [6.22, 4.92, 9.04], [0.92, 0.43, 8.84], [0.41, 4.78, 3.22], [0.98, 7.21, 4.05], [1.24, 2.66, 4.57], [8.88, 9.05, 9.5], [3.89, 1.32, 3.07], [7.91, 6.67, 0.74], [1.28, 0.99, 0.41], [3.36, 7.64, 4.41], [3.55, 5.16, 9.93], [1.4, 10.18, 6.78], [3.13, 0.7, 7.74], [0.35, 6.46, 7.52], [2.65, 9.3, 8.68], [10.21, 6.04, 5.45], [1.78, 7.01, 9.39], [9.79, 0.32, 10.04], [9.69, 1.67, 3.42], [2.73, 3.63, 2.97], [5.18, 3.06, 2.37], [0.54, 4.11, 7.0], [7.32, 1.68, 2.66], [5.85, 7.98, 4.49], [10.66, 8.53, 5.79], [6.9, 8.9, 7.99], [7.36, 8.3, 2.45], [3.28, 0.44, 10.08], [6.12, 0.15, 7.15], [9.07, 7.67, 7.41], [5.96, 10.23, 2.51], [4.24, 3.0, 4.67], [0.46, 2.7, 2.09], [3.98, 9.87, 3.78], [0.74, 1.65, 6.76], [10.78, 9.08, 3.14], [0.67, 7.08, 1.44], [2.59, 5.34, 7.75], [5.27, 1.55, 8.92], [4.6, 4.58, 6.39], [0.33, 8.72, 8.36], [4.26, 6.79, 6.27], [4.98, 9.99, 8.93], [8.49, 7.78, 4.95], [7.97, 5.32, 5.01], [2.59, 6.09, 2.81]]}}, "density": {"method": "The volume that VASP's r²SCAN gave after the learned potential's quench.", "known_error": "Against 31 measured amorphous metals it was 3% high on average, and its root-mean-square error in a change was 9%.", "g_per_cm3": 11.2}}